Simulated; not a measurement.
{"formula": "Sr2MgAl3", "space_group": "R-3m", "property": "orbital make-up of the electronic states", "method": {"name": "r²SCAN, with Löwdin's projections of the states", "program": "our DFT code", "known_error": "In our tests on 61 crystals, our DFT code and VASP agreed within 0.05 eV on a centre and 1 point on a share nine times in ten, but another choice of orbitals often changes a share by 10 to 60% of itself, and typically moves a centre by 0.1 eV, or by 0.3 for an early metal's d and 0.7 for a metal's p."}, "notes": ["Our DFT code projects the states on free atoms' orbitals, made orthogonal by Löwdin's method, and our own script averages over energy, so counts and shares are approximate.", "A shell's centre is the mean energy of the middle 80% of its filled states, over all its element's atoms, and its marks are the means around their 10% and 90% points. Its count includes its share of the bonds, so a formally empty shell has one too.", "Energies are from the Fermi level, and states are counted down to −17 eV. A shell may have gaps between its marks, so its centre is a mean and needn't be a level. Weight in a distant band can pull a mark far out, and the centre too.", "Densities of states are of both spins, and are converged to about 5%, except beside narrow peaks and in dips. Those at the Fermi level are averaged over about 0.1 eV, so beside a steep edge they take in its tail.", "The rest of the states lies in shells that aren't named, such as most elements' outer s, or in no orbital, as between the atoms. Most metals' empty p shells aren't projected on, so their neighbours' counts and shares take in part of that weight.", "The empty d shell of Sr is projected on for the shares, and not for the counts.", "The d shell of Sr is wide enough to take in part of the neighbours' states, so its weight at the Fermi level can be too high."], "structure": {"cell": {"a": 5.99, "c": 14.544}, "sites": [["Sr", "6c", 0, 0, 0.3783], ["Mg", "3a", 0, 0, 0], ["Al", "9d", 0.5, 0, 0.5]], "relaxed_in": "r²SCAN", "starting_structure": "a calculated one from the Alexandria database"}, "values": {"filled_shells": {"Al 3p": {"electrons_per_atom": 2.8, "centre_eV": -2.09, "lower_mark_eV": -5.4, "upper_mark_eV": -0.4}}, "states_at_the_fermi_level_per_eV_per_atom": 0.52, "mean_states_per_eV_per_atom_in_ranges_from_the_fermi_level": {"−1.5 to 0 eV": 0.56, "−0.3 to 0 eV": 0.51, "0 to 0.3 eV": 0.52, "0 to 1.5 eV": 0.44}, "shares_at_the_fermi_level_percent": {"Al 3p": 49, "Sr 4d": 35, "the rest": 16}, "states_at_the_fermi_level_per_eV_per_atom_of_its_element": {"Sr 4d": 0.55, "Al 3p": 0.51}}, "ground_state": {"method": "r²SCAN", "program": "our DFT code", "energy_above_hull_meV_per_atom": 29, "magnetic_order": "none"}, "notes_on_the_results": {"notes": ["Within 1.5 eV of the Fermi level the density of states, per eV and atom and averaged over about 0.1 eV, is highest (0.64) at −1.35 eV. It stays above half of that from −2.18 to +1.23 eV, which reaches beyond those 1.5 eV. Within 1.5 eV of the Fermi level it is lowest (0.28) at +1.30 eV."]}, "run_times": {"this_property": ["Our DFT code, r²SCAN single point with density of states, 2 runs (6 atoms, 7×7×7 k-mesh, 14×14×14 k-mesh for the density of states): 9 to 11 s each on 16 vCPUs (AMD EPYC).", "Of these, the runs added for the analysis of the shells (methods run: r²SCAN) used 2.9 vCPU-minutes.", "Of these, the runs added for the analysis of the Fermi level (methods run: r²SCAN) used 2.4 vCPU-minutes.", "A calculation may also rest on runs that weren't added for it."]}}